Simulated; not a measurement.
{"formula": "ScZnSn", "space_group": "P6_3/mmc", "property": "plasma frequency and Fermi velocity", "method": {"name": "r²SCAN", "program": "The DFT code and BoltzTraP2 26.3.1", "known_error": "In our tests on 28 metals, its plasma frequencies missed the measured ones by 13% in the median and were mostly too high, most of all in the magnets Fe and FeSn, at 1.7 and 2.6 times the measured."}, "notes": ["BoltzTraP2 interpolated the bands from 352 irreducible k-points. The sums over the Fermi surface are at 300 K, without spin–orbit coupling. The plasma frequency is Drude's, unscreened. All electrons are taken to have one mean free path λ, which isn't calculated. Correlations that make electrons heavier are left out."], "caution": "The crystal's structure or ground state is in some doubt; see the notes after the results.", "structure": {"cell": {"a": 4.559, "c": 6.597}, "sites": [["Sc", "2a", 0, 0, 0], ["Zn", "2c", "1/3", "2/3", 0.25], ["Sn", "2d", "1/3", "2/3", 0.75]], "relaxed_in": "r²SCAN", "starting_structure": "a calculated one from the Alexandria database"}, "values": {"plasma_frequency_eV": 4.18, "rms_fermi_velocity_1e5_m_per_s": 5.45, "resistivity_times_mean_free_path_1e-16_ohm_m2": 16.5, "lowest_plasma_frequency_eV": 3.63, "highest_plasma_frequency_eV": 5.11, "resistivity_times_mean_free_path_along_best_axis_1e-16_ohm_m2": 12.1, "resistivity_times_mean_free_path_along_worst_axis_1e-16_ohm_m2": 20.2}, "ground_state": {"method": "r²SCAN", "program": "dft", "energy_above_hull_meV_per_atom": 52, "magnetic_order": "none"}, "notes_on_the_results": {"notes": ["The plasma frequency is 3.63 eV in the ab plane and 5.11 along c, with a root mean square of 4.18. On their own k-mesh, these sums have 0.45 states per eV and atom at the Fermi level.", "The resistivity times λ is 20.2 × 10⁻¹⁶ Ω m² in the ab plane and 12.1 along c, with a harmonic mean of 16.5.", "The remaining notes are on the crystal's structure and ground state.", "The crystal lies 52 meV per atom above another structure of this formula, one built by analogy with a form of LuZnSn, in space group P6_3/mmc too but with its atoms arranged differently."]}, "run_times": {"this_property": ["r²SCAN single point with band energies, 2 runs (6 atoms, 486 k-points): 19 s (bands at 162 k-points) and 21 s (bands at 56 k-points) on 4 vCPUs (Intel Xeon).", "r²SCAN single point with band energies, 3 runs (6 atoms, 486 k-points): from 8 s (bands at 320 k-points) to 11 s (bands at 352 k-points) on 16 vCPUs (Intel Xeon), summing to 30 s.", "BoltzTraP2, band interpolation and Boltzmann transport, 3 runs (6 atoms): from 10 s (6 bands, 56 irreducible k-points) to 12 s (9 bands, 162 irreducible k-points) on 4 vCPUs (AMD EPYC), summing to 32 s.", "Together these used 13 vCPU-minutes."]}}